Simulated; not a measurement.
{"formula": "La2MgZn6", "space_group": "P-3m1", "property": "relaxed structure and formation energy", "method": {"name": "r²SCAN", "program": "dft", "known_error": "On alloys and other crystals with few anions or none in our tests, it missed measured formation enthalpies by 0.05 eV per atom and volumes by 1.5% on average. Its competing phases and elements may have used any of our builds. Put on one zero, their energies agreed within 0.13 meV per atom in nine of ten, but about one magnetic run in fifty ended in another state."}, "notes": ["A learned potential took the relaxation's first steps, and DFT finished it. No distortion of lower symmetry was looked for, except any that an order of spins or orbitals brings, so the crystal may be unstable against one.", "The hull is built from a list of measured and predicted phases of these elements, in the same method. Most of those were relaxed by a learned potential and then loosely by DFT, which in a few left the potential's cell as it was.", "The states at the Fermi level are averaged over about 0.1 eV.", "The formation energy is relative to double hcp La, hcp Mg and hcp Zn.", "Our list of phases has no other structure of this formula, so none was compared."], "values": {"formation_energy_eV_per_atom": -0.284, "energy_above_hull_meV_per_atom": 74, "cohesive_energy_eV_per_atom": 2.33, "band_gap_eV": 0.0, "states_at_fermi_level_per_eV_per_atom": 0.67, "unenhanced_sommerfeld_coefficient_mJ_per_K2_per_mol_of_atoms": 1.59, "density_g_per_cm3": 6.23, "volume_Å3_per_atom": 20.55, "magnetic_order": "none", "dimensions_of_bonding": 3, "is_polar": false, "nearest_neighbours_Å": {"Zn–Zn": 2.59, "Mg–Zn": 2.81, "La–Zn": 3.21}, "neighbours": {"La": "12 Zn (6 at 3.21, 3 at 3.33 and 3 at 3.42 Å), 3 Mg at 3.58 Å and 3 La at 3.93 Å", "Mg": "6 Zn at 2.81 Å and 6 La at 3.58 Å [icosahedron]", "Zn": "6 Zn (2 at 2.59, 2 at 2.73 and 2 at 3.26 Å), 1 Mg at 2.81 Å and 4 La (2 at 3.21, 1 at 3.33 and 1 at 3.42 Å)"}, "lowest_mixture_of_other_formulas": [{"formula": "LaZn4", "space_group": "Cmcm", "share_of_atoms": 0.556, "formation_energy_eV_per_atom": -0.372, "structure_is_from": "the Materials Project"}, {"formula": "LaMgZn2", "space_group": "Fm-3m", "share_of_atoms": 0.444, "formation_energy_eV_per_atom": -0.341, "structure_is_from": "the Materials Project"}], "energy_above_that_mixture_meV_per_atom": 74}, "structure": {"cell": {"a": 5.983, "c": 5.967}, "sites": [["La", "2d", "1/3", "2/3", 0.1576], ["Mg", "1a", 0, 0, 0], ["Zn", "6i", 0.1814, 0.8186, 0.6492]], "relaxed_in": "r²SCAN", "before_relaxation": {"source": "a calculated one from the Alexandria database", "space_group": "P-3m1", "cell": {"a": 5.995, "c": 6.054}, "sites": [["La", "2d", "1/3", "2/3", 0.1524], ["Mg", "1a", 0, 0, 0], ["Zn", "6i", 0.1799, 0.8201, 0.6514]]}}, "notes_on_the_results": {"notes": ["No lower state came from starting with parallel or opposed spins."]}, "run_times": {"relaxation_and_ground_state": ["The learned potential PET-MAD, first guess at the structure, which DFT may not use (9 atoms): 8 s on 4 vCPUs (Intel Xeon).", "r²SCAN single point, 8 runs (9 atoms): from 6 s to 15 s (both of those: 180 k-points, spin-polarised, light settings) on 4 vCPUs (AMD EPYC), summing to 92 s.", "r²SCAN single point, 4 runs (18 atoms, spin-polarised, light settings): from 10 s (108 k-points) to 12 s (90 k-points) on 16 vCPUs (AMD EPYC), summing to 44 s.", "r²SCAN relaxation (9 atoms, 288 k-points, 6 steps): 11 s on 16 vCPUs (AMD EPYC).", "r²SCAN single point with band energies (9 atoms, 336 k-points, bands at 177 k-points): 10 s on 16 vCPUs (AMD EPYC).", "Together these used 24 vCPU-minutes."]}}